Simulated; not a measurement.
{"formula": "SrCa3Ge2", "space_group": "Pmc2_1", "property": "point defect", "of": {"defect": "Li on Sr's site"}, "method": {"name": "DD-RSH-CAM supercell at one k-point, with the atoms held where r²SCAN left them after a search in PBEsol, and corrected for its size", "program": "VASP 6.6.1, with our DFT code for the band gap and the permittivities, and pydefect 0.10.1 for the correction", "known_error": "Four deep acceptors' levels were 0.4 to 1.2 eV deeper than measured."}, "notes": ["Charges from +1 to −1 were calculated, in a supercell of 48 atoms whose images lie 12.0 Å apart. There, at one mean-value k-point, away from Γ, VASP relaxed eight defect structures with PBEsol, and then, with r²SCAN, the best at each charge that the defect held. A relaxation stops, often at its first step in the second functional, once it is predicted to gain under 4 meV more in the first or 8 meV in the second, and that gain is counted. One that runs out of steps may have up to 50 meV left. The size correction (after Kumagai and Oba) uses a static permittivity of 23 to 26 by axis.", "Only the nearest neighbours are listed, so longer bonds may be left out.", "A shallow level's depth isn't the hybrid's own, since the model takes its mass and permittivity from the study in r²SCAN."], "caution": "Some of these results are doubtful; see the notes after them.", "structure": {"cell": {"a": 4.894, "b": 9.051, "c": 7.909}, "sites": [["Sr", "2a", 0, 0.071, 0], ["Ca", "2a", 0, 0.33, 0.3693], ["Ca", "2b", 0.5, 0.1798, 0.6684], ["Ca", "2b", 0.5, 0.4262, 0.0429], ["Ge", "2a", 0, 0.3563, 0.7557], ["Ge", "2b", 0.5, 0.1489, 0.2795]], "relaxed_in": "r²SCAN", "starting_structure": "a calculated one from the Alexandria database"}, "values": {"host_band_gap_eV": 0.76, "stable_charges": [0, -1], "transition_levels": [{"charges": "0/-1", "above_valence_band_eV": 0.01, "below_conduction_band_eV": 0.75, "kind": "shallow acceptor"}]}, "ground_state": {"method": "r²SCAN", "program": "our DFT code", "energy_above_hull_meV_per_atom": 6, "magnetic_order": "none"}, "notes_on_the_results": {"notes": ["VASP then ran DD-RSH-CAM on two of the defect's structures and on the perfect cell, with the atoms held. Those are the states that were stable in r²SCAN or might become so, and the hybrid hasn't tested any other charge. The valence-band top is the perfect cell's highest level, moved by r²SCAN's step from its k-point to the true top, and the gap of 0.8 eV is DD-RSH-CAM's by our DFT code. DD-RSH-CAM's share of exact exchange falls from 100% at short range to 8% at long range, which is the inverse of the crystal's electronic permittivity, and is half way between at 0.4 Å.", "As the Fermi level rises through the gap, the defect's charge goes from 0 to −1. (0/−1) is shallow: no deeper state of its hole was found, and a hydrogen-like model with a calculated band mass of 0.46 free-electron masses binds it by roughly 0.01 eV. No positive state was found to be stable in the gap.", "Counting from the valence-band top, the study from r²SCAN's energies, in HSE06's gap of 0.8 eV, has (0/−1) shallow, about 0.01 eV from the valence-band top by a hydrogen-like model.", "At a charge of −1, it has 3 Ge at 2.87 to 3.29 Å and 5 Ca at 3.36 to 3.65 Å, where Sr had 5 Ge at 3.23 to 3.60 Å and 6 Ca at 3.59 to 3.77 Å (of which 1 Ca is now 4.16 Å away and 2 Ge are now 4.02 to 4.06 Å away), and lies 0.5 Å off the site.", "In DD-RSH-CAM some of the charge is in a band at a charge of 0, so that state is left out.", "These further numbers aren't settled. A state at a charge of 0 isn't counted, since some of the charge is in a band. If it is counted, then by DD-RSH-CAM's own states, at 0 and −1, (0/−1) lies 0.17 eV above the valence-band top. The energy of so spread a hole depends on the cell. At its one k-point, the perfect crystal's highest filled level lies 0.07 eV below the valence-band top, and the hole gains up to 0.13 eV by exchange with itself.", "The remaining notes are on the crystal's structure and ground state.", "At its size, the gap in r²SCAN is typically 20 to 40% too narrow, by our tests, and can be under half the real one."]}, "run_times": {"this_property": ["Our DFT code, r²SCAN DFPT permittivity and Born charges with their ground state (12 atoms, 108 k-points, further k-points of its own for the field's response): 61 s on 16 vCPUs (AMD EPYC).", "Our DFT code, RPA@r²SCAN dielectric matrix at one q-point with its ground state (12 atoms, 2 k-points, 1,461 empty bands, 150 eV screening cutoff): 60 s on 16 vCPUs (Intel Xeon).", "Our DFT code, DD-RSH-CAM single point (12 atoms, 54 k-points): 2.1 min on 16 vCPUs (AMD EPYC).", "Our DFT code, DD-RSH-CAM's screened stand-in single point with band energies (12 atoms, 54 k-points, bands at 2 k-points): 2.1 min on 16 vCPUs (AMD EPYC).", "Our DFT code, r²SCAN single point (12 atoms, 45 k-points): 31 s on 4 vCPUs (Intel Xeon).", "Our DFT code, HSE06 single point with band energies (12 atoms, 54 k-points, bands at 2 k-points): 3.1 min on 16 vCPUs (AMD EPYC).", "Our DFT code, r²SCAN single point with band energies (12 atoms, 72 k-points, bands at 4 k-points): 28 s on 4 vCPUs (Intel Xeon).", "Our DFT code, r²SCAN DFPT Γ-point phonons, permittivity and Born charges with their ground state (12 atoms, 108 k-points, further k-points of its own for the field's response): 2.1 min on 16 vCPUs (AMD EPYC).", "pydefect, finite-size charge corrections, 8 runs: 2 to 3 s each on 4 vCPUs (AMD EPYC), summing to 20 s.", "Its runs, timed or not, include those on the perfect crystal, and the semilocal search for the defect's structures."]}}